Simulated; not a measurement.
{"formula": "Hf2Cu2Al3", "space_group": "Cmcm", "property": "Bader charges", "method": {"name": "r²SCAN, with Bader's analysis of the density", "program": "our DFT code", "known_error": "In our tests on over 100 crystals, our DFT code's and VASP's mean charges of an element differed by 0.01 e in the median, and by about 0.3 e at most, in perchlorates, where our DFT code's match a calculation with all the electrons."}, "notes": ["Sites are numbered by element in the order of the structure's list, and are given only where an element's atoms differ by 0.05 e or more.", "A Bader charge is not an oxidation state: in a salt it's usually smaller, and in an alloy it also counts how the atoms share the space.", "Our own script averages the atoms' charges, and gives any maximum of the density on a bond between two like atoms of a non-metal or metalloid to those atoms.", "Electrons between the atoms, as in an electride, count as an atom's unless the density has a maximum there.", "The values leave out spin–orbit coupling."], "structure": {"cell": {"a": 4.196, "b": 18.555, "c": 5.801}, "sites": [["Hf", "4c", 0, 0.0161, 0.25], ["Hf", "4c", 0, 0.8472, 0.25], ["Cu", "8f", 0, 0.2862, 0.0021], ["Al", "4c", 0, 0.1751, 0.25], ["Al", "8f", 0, 0.4226, 0.0121]], "relaxed_in": "r²SCAN", "starting_structure": "a calculated one from the Alexandria database"}, "values": {"mean_charges_e": {"Hf": 1.01, "Cu": -1.15, "Al": 0.1}, "charges_of_unlike_sites_e": {"Hf1": 0.72, "Hf2": 1.3, "Al1": 0.78, "Al2": -0.25}, "mean_basin_volumes_Å3": {"Hf": 16.2, "Cu": 17.2, "Al": 15.3}}, "ground_state": {"method": "r²SCAN", "program": "our DFT code", "energy_above_hull_meV_per_atom": 111, "magnetic_order": "none"}, "run_times": {"this_property": ["Our DFT code, r²SCAN single point with Bader charges (14 atoms, 450 k-points): 11 s on 16 vCPUs (AMD EPYC)."]}}